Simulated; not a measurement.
{"material": "amorphous La₀.₆Sc₀.₄O₁.₅ on SiGe", "family": "amorphous insulators on silicon, germanium and other cubic channels", "design": {"channel": "SiGe", "host": "La", "guest": "Sc", "share": 0.4, "nitrogen": 0}, "what": "one periodic stack of amorphous La₀.₆Sc₀.₄O₁.₅ and SiGe(001), with two interfaces", "formula": "La26Sc18Ge44O82Si44", "method": "A stack is periodic, with two abrupt interfaces on SiGe(001), and has no native oxide, interlayer, hydrogen or fixed charge. The insulator has just enough extra anions to take the electrons of the faces' cut bonds. The channel is an unstrained, ordered cell of eight atoms, and not a random alloy. The insulator was melted and quenched between the faces by the learned potential PET-MAD, with every mass set to 25 u, under restraints that keep the channel whole, its back bonds free of anions, the anions apart and the film unpolarised. Then r²SCAN relaxed it for up to about eight steps at one k-point, with the channel's inner planes held, and lined up the two sides by the potentials at their atoms. The insulator's edges are medians over 6 cells of the glass alone, which PET-MAD quenched and r²SCAN relaxed. They are from PBE0 with 1/ε∞ of exact exchange, in one snapshot of PET-MAD's zero-point and 300 K vibrations. The channel's edges are HSE06's at r²SCAN's lattice, with the valence edge raised as spin–orbit coupling raises r²SCAN's. The code is our DFT code, but for the channel's lattice and spin–orbit shift and the glass's ε∞, which are VASP's.", "check_against_measurements": {"summary": "This method failed its check, against internal photoemission from one group on 12 channels and photoemission from seven groups on silicon. Between channels, a change in the insulator's conduction edge over the channel's valence edge was 0.68 eV off (root mean square), where 0.5 was allowed and predicting no change gives 0.70. A change of insulator was 0.69 eV off for electrons, against 0.64, and 0.87 for holes, against 0.92. Without silica, both were about twice as far off as predicting no change. Against internal photoemission, the conduction edges of insulators other than silica lay 0.5 eV too low on silicon, on average, and 0.5 eV too high on germanium. Barriers for holes were 0.7 eV too high on average, and Al₂O₃'s and HfO₂'s on silicon 0.9 to 2.3 eV too high. Nine of the alloy channels weren't compared, SiGe among them. The channel's gap, which the barrier for electrons subtracts, is unchecked, as are the density, the permittivity and the bonds.", "properties": {}}, "caveats": ["The potential feels no long-range field, and it sets where the ions near the interface end up, and so the interface's dipole. Melting eight pairs again in r²SCAN moved their mean barriers by up to 0.7 eV, and the standard errors leave that out.", "A stack has a gap if r²SCAN gives it over 0.3 eV at its one k-point. The others are averaged in, and the mean is unsound if they are the majority.", "By our own rule, a cell is partly crystallised if its cations' strongest Bragg peak is over half a perfect crystal's. Glassy ones have 0.15 to 0.4 of it, and some lie between.", "The hybrid's gaps of these glasses can miss those of real films by about 2 eV either way. Silica's is 9.9 eV against a measured 8.9 (Afanas'ev and Stesmans, 2000)."], "this_stack": {"electron_barrier_ev": 2.159, "hole_barrier_ev": 2.333, "r2scan_gap_at_one_k_point_ev": 1.168}, "mean_of_all_stacks": {"electron_barrier_ev": 2.209, "hole_barrier_ev": 2.282, "percent_with_a_gap": 70.0}, "partly_crystallised": false, "strongest_bragg_peak_of_the_cations": 0.238, "mean_atom_of_the_channel_faces": {"bonds_to_insulator_anions": 2.0, "bonds_to_insulator_cations": 0.0, "bonds_along_the_face": 0.0, "share_with_under_four_bonds": 0.0}, "largest_force_left_ev_angstrom": 0.106, "quench_ps": 14.1, "structure_from_learned_potential": {"lattice_angstrom": [[11.106, 0.0, 0.0], [0.0, 11.106, 0.0], [0.0, 0.0, 32.141]], "sites_fractional": [["Si", 0.0288, 0.0166, 0.4347], ["Ge", 0.237, 0.2294, 0.4342], ["Si", 0.0174, 0.5324, 0.4325], ["Ge", 0.2568, 0.7264, 0.4368], ["Si", 0.5268, 0.0155, 0.4354], ["Ge", 0.73, 0.234, 0.4252], ["Si", 0.5305, 0.5167, 0.4344], ["Ge", 0.7364, 0.7279, 0.4276], ["Si", 0.1232, 0.3797, 0.3934], ["Ge", 0.3844, 0.1204, 0.3914], ["Si", 0.1364, 0.8775, 0.3925], ["Ge", 0.3879, 0.6159, 0.3897], ["Si", 0.6159, 0.3768, 0.3866], ["Ge", 0.8856, 0.1169, 0.3897], ["Si", 0.6223, 0.8787, 0.3894], ["Ge", 0.8828, 0.6234, 0.3846], ["Si", 0.0044, 0.2533, 0.3476], ["Ge", 0.2522, 0.0018, 0.3467], ["Si", 0.0094, 0.7564, 0.3463], ["Ge", 0.2476, 0.4988, 0.347], ["Si", 0.4982, 0.2488, 0.3454], ["Ge", 0.7497, 0.9994, 0.3459], ["Si", 0.5026, 0.7514, 0.3464], ["Ge", 0.7474, 0.4985, 0.3445], ["Si", 0.1223, 0.125, 0.3024], ["Ge", 0.3778, 0.375, 0.3024], ["Si", 0.1223, 0.625, 0.3024], ["Ge", 0.3778, 0.875, 0.3024], ["Si", 0.6223, 0.125, 0.3024], ["Ge", 0.8778, 0.375, 0.3024], ["Si", 0.6223, 0.625, 0.3024], ["Ge", 0.8778, 0.875, 0.3024], ["Si", 0.0027, 0.0, 0.2592], ["Ge", 0.2472, 0.25, 0.2592], ["Si", 0.0027, 0.5, 0.2592], ["Ge", 0.2472, 0.75, 0.2592], ["Si", 0.5027, 0.0, 0.2592], ["Ge", 0.7472, 0.25, 0.2592], ["Si", 0.5027, 0.5, 0.2592], ["Ge", 0.7472, 0.75, 0.2592], ["Si", 0.1223, 0.375, 0.216], ["Ge", 0.3778, 0.125, 0.216], ["Si", 0.1223, 0.875, 0.216], ["Ge", 0.3778, 0.625, 0.216], ["Si", 0.6223, 0.375, 0.216], ["Ge", 0.8778, 0.125, 0.216], ["Si", 0.6223, 0.875, 0.216], ["Ge", 0.8778, 0.625, 0.216], ["Si", 0.0027, 0.25, 0.1728], ["Ge", 0.2472, 0.0, 0.1728], ["Si", 0.0027, 0.75, 0.1728], ["Ge", 0.2472, 0.5, 0.1728], ["Si", 0.5027, 0.25, 0.1728], ["Ge", 0.7472, 0.0, 0.1728], ["Si", 0.5027, 0.75, 0.1728], ["Ge", 0.7472, 0.5, 0.1728], ["Si", 0.1223, 0.125, 0.1296], ["Ge", 0.3778, 0.375, 0.1296], ["Si", 0.1223, 0.625, 0.1296], ["Ge", 0.3778, 0.875, 0.1296], ["Si", 0.6223, 0.125, 0.1296], ["Ge", 0.8778, 0.375, 0.1296], ["Si", 0.6223, 0.625, 0.1296], ["Ge", 0.8778, 0.875, 0.1296], ["Si", 0.0019, 0.9969, 0.0855], ["Ge", 0.2462, 0.2526, 0.0861], ["Si", 0.0062, 0.4956, 0.085], ["Ge", 0.2535, 0.7467, 0.0839], ["Si", 0.4996, 0.0005, 0.0867], ["Ge", 0.75, 0.2487, 0.0857], ["Si", 0.5017, 0.5014, 0.0848], ["Ge", 0.752, 0.7467, 0.0844], ["Si", 0.1238, 0.3711, 0.0397], ["Ge", 0.3775, 0.1302, 0.0437], ["Si", 0.1231, 0.872, 0.0422], ["Ge", 0.3821, 0.6204, 0.0364], ["Si", 0.6249, 0.3755, 0.0431], ["Ge", 0.8826, 0.1267, 0.0415], ["Si", 0.618, 0.8752, 0.0441], ["Ge", 0.8857, 0.6162, 0.0399], ["Si", 0.0125, 0.2372, 0.9966], ["Ge", 0.2224, 0.0292, 0.0008], ["Si", 0.0333, 0.7216, 0.9993], ["Ge", 0.2375, 0.5036, 0.9907], ["Si", 0.5152, 0.2428, 0.0021], ["Ge", 0.7239, 0.0226, 0.0007], ["Si", 0.532, 0.7308, 0.9974], ["Ge", 0.7385, 0.5021, 0.9942], ["O", 0.8072, 0.7583, 0.4763], ["O", 0.6224, 0.9985, 0.6643], ["O", 0.2748, 0.5417, 0.6464], ["O", 0.1089, 0.1323, 0.4495], ["O", 0.4443, 0.6768, 0.8371], ["La", 0.0879, 0.4651, 0.608], ["O", 0.3112, 0.7035, 0.4888], ["O", 0.4118, 0.6233, 0.5692], ["O", 0.0876, 0.2427, 0.5634], ["O", 0.9653, 0.4202, 0.8776], ["O", 0.4481, 0.3031, 0.9638], ["La", 0.1664, 0.651, 0.7045], ["O", 0.1448, 0.0051, 0.8493], ["O", 0.1777, 0.743, 0.8857], ["La", 0.8435, 0.5866, 0.6832], ["O", 0.1744, 0.4009, 0.8192], ["Sc", 0.3465, 0.5293, 0.5221], ["La", 0.5846, 0.5277, 0.8688], ["La", 0.78, 0.619, 0.5442], ["O", 0.9706, 0.7896, 0.9603], ["La", 0.7425, 0.9973, 0.5337], ["O", 0.6331, 0.6157, 0.4475], ["O", 0.1046, 0.1304, 0.9791], ["O", 0.4441, 0.3752, 0.8573], ["O", 0.7023, 0.3403, 0.8575], ["O", 0.1272, 0.6238, 0.9791], ["O", 0.1662, 0.2985, 0.649], ["O", 0.5957, 0.2835, 0.7818], ["La", 0.7725, 0.7686, 0.9341], ["Sc", 0.0475, 0.9843, 0.6858], ["O", 0.784, 0.1508, 0.7095], ["O", 0.4773, 0.4636, 0.4771], ["Sc", 0.9831, 0.7665, 0.4843], ["La", 0.6486, 0.8137, 0.6292], ["O", 0.3985, 0.1412, 0.8078], ["O", 0.9798, 0.6009, 0.7365], ["Sc", 0.8405, 0.3394, 0.9091], ["O", 0.8999, 0.8715, 0.879], ["O", 0.7975, 0.2214, 0.5489], ["La", 0.3513, 0.9339, 0.7334], ["O", 0.172, 0.4243, 0.7296], ["O", 0.0563, 0.6228, 0.8195], ["O", 0.6879, 0.2225, 0.6308], ["Sc", 0.133, 0.1479, 0.6141], ["Sc", 0.7945, 0.0822, 0.6494], ["O", 0.4037, 0.9169, 0.8698], ["O", 0.743, 0.4821, 0.9388], ["O", 0.223, 0.2241, 0.8817], ["O", 0.3818, 0.2198, 0.7138], ["Sc", 0.3807, 0.693, 0.6342], ["La", 0.3522, 0.3312, 0.7798], ["La", 0.0392, 0.2346, 0.8418], ["La", 0.98, 0.269, 0.7072], ["La", 0.5386, 0.6313, 0.7273], ["O", 0.697, 0.7386, 0.6988], ["Sc", 0.8273, 0.0338, 0.861], ["O", 0.6938, 0.7187, 0.8722], ["O", 0.2704, 0.8634, 0.7905], ["O", 0.6477, 0.6411, 0.9892], ["La", 0.5983, 0.2822, 0.7047], ["O", 0.0397, 0.6494, 0.6473], ["O", 0.8066, 0.6822, 0.6106], ["La", 0.5738, 0.8519, 0.829], ["O", 0.8362, 0.8468, 0.7849], ["O", 0.6501, 0.0443, 0.848], ["O", 0.6935, 0.5561, 0.8065], ["La", 0.9556, 0.3161, 0.5109], ["O", 0.6249, 0.1209, 0.4512], ["O", 0.3704, 0.7475, 0.6963], ["O", 0.4399, 0.8542, 0.6082], ["La", 0.4888, 0.9924, 0.935], ["La", 0.7318, 0.9363, 0.7309], ["La", 0.9778, 0.8203, 0.6092], ["O", 0.278, 0.9776, 0.9521], ["O", 0.5382, 0.8627, 0.7587], ["La", 0.4433, 0.8332, 0.5367], ["O", 0.9217, 0.0795, 0.8124], ["Sc", 0.3029, 0.7839, 0.8446], ["O", 0.7649, 0.3099, 0.4716], ["O", 0.8949, 0.1714, 0.8913], ["O", 0.8839, 0.9134, 0.6772], ["Sc", 0.3589, 0.3086, 0.9084], ["O", 0.476, 0.943, 0.4741], ["O", 0.264, 0.4579, 0.9382], ["O", 0.8057, 0.96, 0.5964], ["O", 0.9713, 0.1385, 0.6501], ["O", 0.9028, 0.4025, 0.6482], ["O", 0.291, 0.2604, 0.4839], ["Sc", 0.0606, 0.4811, 0.7777], ["O", 0.5347, 0.613, 0.6447], ["Sc", 0.2641, 0.2769, 0.5446], ["O", 0.0732, 0.0942, 0.7353], ["Sc", 0.7956, 0.339, 0.5993], ["O", 0.5684, 0.0919, 0.5511], ["La", 0.1378, 0.5309, 0.8796], ["O", 0.4241, 0.3729, 0.5536], ["O", 0.9087, 0.4498, 0.562], ["La", 0.8607, 0.6842, 0.8221], ["Sc", 0.4985, 0.4697, 0.6035], ["O", 0.7109, 0.4505, 0.7248], ["O", 0.9333, 0.3116, 0.9643], ["O", 0.6072, 0.1351, 0.9852], ["O", 0.1973, 0.4542, 0.5412], ["La", 0.5948, 0.2886, 0.5196], ["La", 0.0907, 0.9123, 0.9118], ["O", 0.9694, 0.7378, 0.5416], ["Sc", 0.3139, 0.081, 0.856], ["O", 0.4546, 0.1535, 0.8923], ["La", 0.4877, 0.1213, 0.6171], ["O", 0.9256, 0.3601, 0.7806], ["O", 0.127, 0.966, 0.6298], ["O", 0.5122, 0.7868, 0.9517], ["O", 0.3022, 0.1455, 0.5863], ["O", 0.1406, 0.8595, 0.7183], ["O", 0.6579, 0.4407, 0.5736], ["O", 0.9774, 0.9474, 0.4754], ["O", 0.1047, 0.6514, 0.4456], ["O", 0.723, 0.9638, 0.9485], ["La", 0.0517, 0.9363, 0.7868], ["O", 0.6423, 0.8088, 0.5486], ["Sc", 0.565, 0.2137, 0.8412], ["Sc", 0.3121, 0.3687, 0.6815], ["Sc", 0.7416, 0.3921, 0.7881], ["O", 0.4308, 0.4575, 0.726], ["O", 0.9476, 0.5071, 0.475], ["O", 0.4629, 0.3361, 0.6427]]}, "structure_after_r2scan": {"lattice_angstrom": [[11.106, 0.0, 0.0], [0.0, 11.106, 0.0], [0.0, 0.0, 32.141]], "sites_fractional": [["Si", 0.0287, 0.0084, 0.4345], ["Ge", 0.23, 0.2271, 0.4355], ["Si", 0.0099, 0.5346, 0.4317], ["Ge", 0.2486, 0.7268, 0.4346], ["Si", 0.526, 0.0153, 0.4355], ["Ge", 0.7277, 0.2346, 0.4259], ["Si", 0.5239, 0.5159, 0.4339], ["Ge", 0.7296, 0.7285, 0.4286], ["Si", 0.1183, 0.3766, 0.3946], ["Ge", 0.3804, 0.1223, 0.3926], ["Si", 0.1359, 0.8773, 0.3907], ["Ge", 0.3838, 0.6175, 0.3893], ["Si", 0.6131, 0.374, 0.3869], ["Ge", 0.8829, 0.115, 0.3913], ["Si", 0.6196, 0.8774, 0.3895], ["Ge", 0.8769, 0.6265, 0.3844], ["Si", 0.0012, 0.2505, 0.3479], ["Ge", 0.2531, 0.0019, 0.3459], ["Si", 0.0074, 0.7554, 0.3457], ["Ge", 0.245, 0.4963, 0.3473], ["Si", 0.496, 0.2477, 0.3453], ["Ge", 0.7484, 0.9982, 0.346], ["Si", 0.5007, 0.7506, 0.3459], ["Ge", 0.7445, 0.4968, 0.3445], ["Si", 0.1223, 0.125, 0.3024], ["Ge", 0.3778, 0.375, 0.3024], ["Si", 0.1223, 0.625, 0.3024], ["Ge", 0.3778, 0.875, 0.3024], ["Si", 0.6223, 0.125, 0.3024], ["Ge", 0.8778, 0.375, 0.3024], ["Si", 0.6223, 0.625, 0.3024], ["Ge", 0.8778, 0.875, 0.3024], ["Si", 0.0027, 0.0, 0.2592], ["Ge", 0.2472, 0.25, 0.2592], ["Si", 0.0027, 0.5, 0.2592], ["Ge", 0.2472, 0.75, 0.2592], ["Si", 0.5027, 0.0, 0.2592], ["Ge", 0.7472, 0.25, 0.2592], ["Si", 0.5027, 0.5, 0.2592], ["Ge", 0.7472, 0.75, 0.2592], ["Si", 0.1223, 0.375, 0.216], ["Ge", 0.3778, 0.125, 0.216], ["Si", 0.1223, 0.875, 0.216], ["Ge", 0.3778, 0.625, 0.216], ["Si", 0.6223, 0.375, 0.216], ["Ge", 0.8778, 0.125, 0.216], ["Si", 0.6223, 0.875, 0.216], ["Ge", 0.8778, 0.625, 0.216], ["Si", 0.0027, 0.25, 0.1728], ["Ge", 0.2472, 0.0, 0.1728], ["Si", 0.0027, 0.75, 0.1728], ["Ge", 0.2472, 0.5, 0.1728], ["Si", 0.5027, 0.25, 0.1728], ["Ge", 0.7472, 0.0, 0.1728], ["Si", 0.5027, 0.75, 0.1728], ["Ge", 0.7472, 0.5, 0.1728], ["Si", 0.1223, 0.125, 0.1296], ["Ge", 0.3778, 0.375, 0.1296], ["Si", 0.1223, 0.625, 0.1296], ["Ge", 0.3778, 0.875, 0.1296], ["Si", 0.6223, 0.125, 0.1296], ["Ge", 0.8778, 0.375, 0.1296], ["Si", 0.6223, 0.625, 0.1296], ["Ge", 0.8778, 0.875, 0.1296], ["Si", 0.9997, 0.9981, 0.0857], ["Ge", 0.2446, 0.2542, 0.0867], ["Si", 0.004, 0.4978, 0.0859], ["Ge", 0.2521, 0.7485, 0.0841], ["Si", 0.4963, 0.0032, 0.0873], ["Ge", 0.749, 0.2495, 0.0862], ["Si", 0.5002, 0.5026, 0.0849], ["Ge", 0.7495, 0.7493, 0.0855], ["Si", 0.1204, 0.3727, 0.0412], ["Ge", 0.3752, 0.1324, 0.0442], ["Si", 0.123, 0.8762, 0.0424], ["Ge", 0.3799, 0.6228, 0.0369], ["Si", 0.6239, 0.3759, 0.0437], ["Ge", 0.8785, 0.1261, 0.0417], ["Si", 0.615, 0.8778, 0.0457], ["Ge", 0.8828, 0.6209, 0.0418], ["Si", 0.0082, 0.2403, 0.9985], ["Ge", 0.2229, 0.0329, 0.0002], ["Si", 0.0286, 0.726, 0.0013], ["Ge", 0.2317, 0.507, 0.9937], ["Si", 0.5132, 0.2437, 0.0028], ["Ge", 0.719, 0.0218, 0.0016], ["Si", 0.5285, 0.737, 0.9991], ["Ge", 0.7354, 0.5108, 0.9976], ["O", 0.7906, 0.7649, 0.4784], ["O", 0.5962, 0.0071, 0.6631], ["O", 0.2509, 0.5512, 0.6485], ["O", 0.1073, 0.1241, 0.4504], ["O", 0.4389, 0.6856, 0.8295], ["La", 0.0676, 0.4746, 0.6096], ["O", 0.2976, 0.7072, 0.4873], ["O", 0.3844, 0.6266, 0.5694], ["O", 0.0664, 0.2508, 0.5649], ["O", 0.9556, 0.4279, 0.8811], ["O", 0.4464, 0.3088, 0.9655], ["La", 0.1401, 0.6677, 0.7059], ["O", 0.1291, 0.02, 0.8518], ["O", 0.1788, 0.747, 0.8856], ["La", 0.822, 0.5923, 0.684], ["O", 0.1663, 0.4096, 0.8214], ["Sc", 0.3284, 0.5298, 0.5212], ["La", 0.5736, 0.5366, 0.8643], ["La", 0.7567, 0.6269, 0.5457], ["O", 0.9657, 0.7886, 0.9614], ["La", 0.7125, 0.9981, 0.531], ["O", 0.6286, 0.6125, 0.4472], ["O", 0.1038, 0.1363, 0.9812], ["O", 0.4339, 0.3821, 0.859], ["O", 0.6916, 0.345, 0.8609], ["O", 0.1234, 0.6273, 0.9828], ["O", 0.1456, 0.3106, 0.6508], ["O", 0.585, 0.2839, 0.7847], ["La", 0.7711, 0.7631, 0.9322], ["Sc", 0.0201, 0.9973, 0.6874], ["O", 0.7572, 0.1488, 0.71], ["O", 0.4659, 0.4672, 0.4768], ["Sc", 0.9694, 0.749, 0.4853], ["La", 0.6217, 0.8194, 0.6288], ["O", 0.3841, 0.1502, 0.8098], ["O", 0.9542, 0.6089, 0.7411], ["Sc", 0.8299, 0.3472, 0.9121], ["O", 0.8953, 0.8776, 0.8819], ["O", 0.7783, 0.2324, 0.5491], ["La", 0.3272, 0.9587, 0.7342], ["O", 0.1735, 0.4524, 0.733], ["O", 0.046, 0.629, 0.8208], ["O", 0.6684, 0.2341, 0.6323], ["Sc", 0.1086, 0.1594, 0.6165], ["Sc", 0.7697, 0.0873, 0.6471], ["O", 0.3945, 0.9221, 0.8683], ["O", 0.7467, 0.4971, 0.9426], ["O", 0.2133, 0.2352, 0.8839], ["O", 0.3565, 0.2233, 0.7161], ["Sc", 0.3538, 0.7009, 0.6337], ["La", 0.343, 0.341, 0.7825], ["La", 0.0268, 0.2409, 0.8453], ["La", 0.9283, 0.2784, 0.7097], ["La", 0.5011, 0.6547, 0.728], ["O", 0.6718, 0.7403, 0.7008], ["Sc", 0.8146, 0.0394, 0.8677], ["O", 0.6877, 0.7209, 0.8698], ["O", 0.2495, 0.8818, 0.7916], ["O", 0.6464, 0.65, 0.9927], ["La", 0.5771, 0.2883, 0.7061], ["O", 0.0135, 0.6603, 0.6495], ["O", 0.7821, 0.6898, 0.6121], ["La", 0.5725, 0.8633, 0.8268], ["O", 0.785, 0.8608, 0.7906], ["O", 0.6332, 0.0484, 0.8588], ["O", 0.6863, 0.5515, 0.8034], ["La", 0.9393, 0.329, 0.5125], ["O", 0.6246, 0.1203, 0.4515], ["O", 0.3425, 0.763, 0.6957], ["O", 0.413, 0.86, 0.6071], ["La", 0.4946, 0.9945, 0.9304], ["La", 0.708, 0.9432, 0.7291], ["La", 0.952, 0.8308, 0.6095], ["O", 0.2776, 0.986, 0.9512], ["O", 0.5131, 0.883, 0.7574], ["La", 0.4182, 0.8357, 0.5364], ["O", 0.9002, 0.088, 0.8176], ["Sc", 0.2966, 0.7907, 0.8419], ["O", 0.7554, 0.318, 0.4712], ["O", 0.8836, 0.1791, 0.8962], ["O", 0.8594, 0.9204, 0.676], ["Sc", 0.3495, 0.3152, 0.9109], ["O", 0.4833, 0.945, 0.4762], ["O", 0.2562, 0.4628, 0.9413], ["O", 0.7801, 0.968, 0.5952], ["O", 0.9434, 0.1492, 0.6509], ["O", 0.8841, 0.415, 0.6472], ["O", 0.2829, 0.2583, 0.4853], ["Sc", 0.0537, 0.4866, 0.7796], ["O", 0.5076, 0.623, 0.6452], ["Sc", 0.2446, 0.2807, 0.5456], ["O", 0.0367, 0.1045, 0.7382], ["Sc", 0.7756, 0.3479, 0.5993], ["O", 0.547, 0.1039, 0.551], ["La", 0.13, 0.5362, 0.8809], ["O", 0.4043, 0.3779, 0.5542], ["O", 0.8877, 0.4599, 0.5621], ["La", 0.8484, 0.6834, 0.8148], ["Sc", 0.4752, 0.4771, 0.604], ["O", 0.7363, 0.415, 0.7253], ["O", 0.9266, 0.3167, 0.9676], ["O", 0.6036, 0.1347, 0.9856], ["O", 0.1776, 0.4568, 0.5397], ["La", 0.5792, 0.2964, 0.5194], ["La", 0.0873, 0.9119, 0.9129], ["O", 0.9511, 0.7376, 0.5434], ["Sc", 0.301, 0.0887, 0.8581], ["O", 0.4406, 0.162, 0.8944], ["La", 0.4654, 0.1322, 0.6172], ["O", 0.9226, 0.3612, 0.7855], ["O", 0.1012, 0.9763, 0.6319], ["O", 0.5065, 0.7907, 0.9534], ["O", 0.2781, 0.1546, 0.5891], ["O", 0.1118, 0.8746, 0.7212], ["O", 0.6361, 0.4495, 0.5744], ["O", 0.9834, 0.9285, 0.4733], ["O", 0.1012, 0.6502, 0.443], ["O", 0.7244, 0.9616, 0.9501], ["La", 0.0304, 0.9511, 0.7896], ["O", 0.6176, 0.8108, 0.5497], ["Sc", 0.5537, 0.2214, 0.8448], ["Sc", 0.2894, 0.3784, 0.6837], ["Sc", 0.7366, 0.3848, 0.7895], ["O", 0.435, 0.4604, 0.728], ["O", 0.9396, 0.5272, 0.4756], ["O", 0.4395, 0.3458, 0.6443]]}, "definitions": "The barrier for holes is the channel's valence edge less the insulator's, and that for electrons is the insulator's conduction edge less the channel's. By our own rule, the glass's valence edge passes over one filled level for every 20 anions, which in oxides usually puts it 0.2 to 0.7 eV under the highest, and with nitrogen can put it further. Its conduction edge passes over up to as many empty levels that are spread over fewer than ten atoms.", "run_times": ["r²SCAN and HSE06 on the channel's crystal in our DFT code (8 atoms): 40 s on 16 vCPUs (AMD EPYC).", "melt, quench and vibrations of the glass with PET-MAD, 6 runs (100 atoms): 939 to 1,345 s each on 4 vCPUs (Intel Xeon).", "r²SCAN relaxation of the glass in our DFT code, 6 runs (100 atoms): 107 to 653 s each on 16 vCPUs (AMD EPYC, Intel Xeon).", "levels of the glass in our DFT code, once with HSE06 and twice with dielectric-dependent PBE0, 6 runs (100 atoms): 253 to 316 s each on 16 vCPUs (AMD EPYC).", "melt and quench of the insulator on the channel with PET-MAD, 10 runs (214 atoms): 508 to 1,032 s each on 16 vCPUs (AMD EPYC, Intel Xeon).", "r²SCAN relaxation of the stack in our DFT code, 10 runs (214 atoms): 209 to 1,281 s each on 16 vCPUs (AMD EPYC, Intel Xeon)."]}